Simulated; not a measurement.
{"formula": "ScMoCr4", "space_group": "F-43m", "property": "plasma frequency and Fermi velocity", "method": {"name": "r²SCAN", "program": "The DFT code and BoltzTraP2 26.3.1", "known_error": "In our tests on 28 metals, its plasma frequencies missed the measured ones by 13% in the median and were mostly too high, most of all in the magnets Fe and FeSn, at 1.7 and 2.6 times the measured."}, "notes": ["BoltzTraP2 interpolated the bands from 104 irreducible k-points. The sums over the Fermi surface are at 300 K, without spin–orbit coupling. The plasma frequency is Drude's, unscreened. All electrons are taken to have one mean free path λ, which isn't calculated. Correlations that make electrons heavier are left out.", "The remaining notes are on the crystal's structure and ground state.", "r²SCAN puts the magnetic metals Cr, Fe and Co too low in energy beside many of their compounds, so one that has been made can seem unstable, most of all where that element is among its competing phases."], "values": {"plasma_frequency_eV": 4.45, "rms_fermi_velocity_1e5_m_per_s": 4.25, "resistivity_times_mean_free_path_1e-16_ohm_m2": 11.0}, "structure": {"cell": {"a": 6.891}, "sites": [["Sc", "4a", 0, 0, 0], ["Mo", "4c", 0.25, 0.25, 0.25], ["Cr", "16e", 0.6247, 0.6247, 0.6247]], "relaxed_in": "r²SCAN", "starting_structure": "a calculated one from the Alexandria database"}, "ground_state": {"method": "r²SCAN", "program": "dft", "energy_above_hull_meV_per_atom": 254, "magnetic_order": "none"}, "notes_on_the_results": {"notes": ["On their own k-mesh, these sums have 0.57 states per eV and atom at the Fermi level."]}, "run_times": {"this_property": ["r²SCAN single point with band energies, 3 runs (6 atoms, 8×8×8 k-mesh): from 9 s (bands at 45 k-points) to 21 s (bands at 320 k-points) on 4 vCPUs (AMD EPYC), summing to 42 s.", "BoltzTraP2, band interpolation and Boltzmann transport, 2 runs (6 atoms, 5 bands): 5 s (45 irreducible k-points) and 5 s (104 irreducible k-points) on 4 vCPUs (AMD EPYC).", "Together these used 3.5 vCPU-minutes."]}}